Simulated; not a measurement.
{"material": "amorphous C₈₅Si₁₅ at 2.015 g/cm³", "family": "covalent amorphous films", "design": {"base": "C", "second": "Si", "second_percent": 15, "third": null, "third_percent": 0, "fourth": null, "fourth_percent": 0, "packing": 66}, "nominal_atomic_percent": {"C": 85.0, "Si": 15.0}, "method": "Learned potentials (NEPs) cooled 6 melts of about 100 atoms (starting temperature 4100 to 4800 K) at 36 to 170 K/ps, at the design's density. Of several coolings of each, the amorphous one of lowest energy was annealed by the learned potential PET-MAD. The amorphous ones were 5 from NEP89. r²SCAN+rVV10 then relaxed each glass's atoms at 0 K. Springs hindered gas molecules from forming while it was hot, and where there is Si they also hinder any O from bonding to C or H. The density is an input. So fast a quench leaves far more dangling bonds than a real film has, and the composition may really crystallise or unmix. VASP then calculated the cells in r²SCAN+rVV10 at one k-point, without spin. A cell counts as relaxed if no force is over 0.15 eV/Å. A learned potential proposes how the ions follow a strain or a field, and directions in which it slides are pinned. That can leave one cell's modulus a fifth too high. The moduli are Voigt's averages, an upper bound. Neighbours are counted within 0.4 Å of the sum of their covalent radii but not across four-membered rings, and their means are over the atoms other than hydrogen. The mean bond length averages each kind of bond's median, and leaves out bonds to hydrogen. The formation energy is from the elements' crystals and molecules, whose runs had their own cutoff and k-meshes, with no correction. The electrons' responses are plain r²SCAN's. The spectrum is of independent electrons on a finer mesh, with the empty bands raised by HSE06's shift. The index is at 633 nm, from ε∞ in a finite field, with that spectrum's dispersion. A defect's absorption can pull a cell's index below √ε∞.", "check_against_measurements": {"summary": "Against measurements on deposited films, at their measured densities, this method's mean error, and its root-mean-square error in a change, were: Young's modulus 15% high and 31% (9 cases, and 4 with no value); index 31% high and 76% (10 cases, and 7 with no value); dielectric constant κ 4% low and 23% (13 cases, and 1 with no value). Over amorphous materials of all sorts, they were 1% high and 2% for 50 bond lengths, and 1% high and 13% for 53 coordination numbers. The index did no better than predicting no change. No formation energy or thermal conductivity was compared.", "properties": {"Young's modulus": {"bar": "missed, with an error in a change of 31%, against a bar of 22% and 143% for predicting no change", "least_change_taken_as_resolved": "37%"}, "dielectric constant κ": {"bar": "missed, with an error in a change of 23%, against a bar of 15% and 40% for predicting no change", "least_change_taken_as_resolved": "27%"}, "mean bond length": {"bar": "missed, with an error in a change of 2.7% among films, against a bar of 2% and 22% for predicting no change", "least_change_taken_as_resolved": "4%"}, "mean coordination number": {"bar": "missed, with an error in a change of 13% (15% among films), against a bar of 10% and 69% for predicting no change", "least_change_taken_as_resolved": "17%"}}, "failed": {"refractive index": "an error in a change of 76%, against a bar of 3.5% and 18% for predicting no change"}}, "caution": "Some of these results are doubtful; see the notes after them.", "density_g_per_cm3": {"mean": 2.015, "standard_error": 0.0, "cells": 5}, "youngs_modulus_gpa": {"mean": 176.993, "standard_error": 6.618, "cells": 5}, "mean_coordination": {"mean": 3.148, "standard_error": 0.029, "cells": 5}, "mean_bond_length_angstrom": {"mean": 1.607, "standard_error": 0.007, "cells": 5}, "formation_energy_ev_per_atom": {"mean": 0.572, "standard_error": 0.025, "cells": 5}, "pressure_gpa": {"mean": -4.449, "standard_error": 0.719, "cells": 5}, "reuss_lower_bound_on_youngs_modulus_gpa": 131.444, "neighbours": {"C": {"C": {"number": 2.551, "median_distance_angstrom": 1.437}, "Si": {"number": 0.478, "median_distance_angstrom": 1.893}}, "Si": {"C": {"number": 2.707, "median_distance_angstrom": 1.893}, "Si": {"number": 1.12, "median_distance_angstrom": 2.418}}}, "notes_on_the_results": {"remarks": ["1 of the 6 melts ended with crystallites or stacked layers, and is left out.", "Cell 1 gave no response to a field. Its gap in r²SCAN is under 0.25 eV, which is too narrow for a finite field.", "Cell 3 gave no response to a field. Its gap in r²SCAN is under 0.25 eV, which is too narrow for a finite field.", "Cell 4 gave no response to a field. Its gap in r²SCAN is under 0.25 eV, which is too narrow for a finite field.", "HSE06's highest filled and lowest empty levels at Γ, which may be a defect's, lie 0.35, 0.33, 0.63 eV apart in the cells. It puts the six levels on each side of the gap 0.41 eV further apart, on average, than r²SCAN does."]}, "run_times": ["melt and quenches on learned NEPs in LAMMPS, and an anneal on PET-MAD-S 1.6, 6 runs (100 atoms): 3,713 to 5,406 s each on 4 vCPUs (AMD EPYC).", "r²SCAN+rVV10 relaxation in VASP, 5 runs (100 atoms): 421 to 1,536 s each on 16 vCPUs (AMD EPYC, Intel Xeon).", "a step, with no result, 3 runs: 61 to 72 s each on 16 vCPUs (AMD EPYC).", "r²SCAN+rVV10 elastic constants in VASP, 5 runs (100 atoms): 486 to 1,492 s each on 16 vCPUs (AMD EPYC, Intel Xeon).", "HSE06 levels in VASP, 3 runs (100 atoms): 71 to 106 s each on 16 vCPUs (AMD EPYC, Intel Xeon).", "r²SCAN optical spectrum in VASP, 3 runs (100 atoms): 410 to 621 s each on 16 vCPUs (AMD EPYC)."]}